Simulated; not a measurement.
{"formula": "Hf2O(PO4)2", "space_group": "C2/m", "property": "shifts of the vibrations at Γ with pressure", "method": {"name": "harmonic modes at Γ, from force constants by perturbation theory in r²SCAN, in cells with 2% less and more volume, with the shape and atoms relaxed", "program": "The DFT code, with our own scripts for the modes and their slopes", "known_error": "In our tests on 14 insulators without moments, half of 62 measured slopes, all under 10 cm⁻¹ per GPa, were met within 0.4, and nine in ten within 1.1."}, "notes": ["A Grüneisen parameter is −d ln ν/d ln V, and a slope is that times the frequency over the bulk modulus, both at zero pressure and 0 K.", "In our tests, two codes' Grüneisen parameters differed by up to 0.15 for lines above 170 cm⁻¹, and mostly by up to 0.4 for those from 90 to 150, and none under 90 was compared. For a line near 90 cm⁻¹ that pressure softens fast, they were −5.9 and −4.4.", "Polar modes are taken at their transverse frequencies.", "The cell's angles change too, so the axes' changes needn't add up to the volume's.", "The values leave out spin–orbit coupling.", "The remaining notes are on the crystal's structure and ground state.", "The gap in r²SCAN is typically 20 to 30% too narrow, by our tests."], "structure": {"cell": {"a": 13.692, "b": 6.59, "c": 10.075, "beta": 131.69}, "sites": [["Hf", "4i", 0.0571, 0, 0.4028], ["Hf", "4i", 0.3158, 0, 0.8649], ["P", "4i", 0.1698, 0, 0.0427], ["P", "4i", 0.4075, 0, 0.6639], ["O", "4i", 0.0327, 0, 0.8566], ["O", "4i", 0.1142, 0, 0.6565], ["O", "4i", 0.2667, 0, 0.5963], ["O", "4i", 0.2732, 0, 0.025], ["O", "4i", 0.4847, 0, 0.8668], ["O", "8j", 0.0696, 0.3108, 0.3965], ["O", "8j", 0.1849, 0.1899, 0.1422]], "relaxed_in": "r²SCAN", "starting_structure": "a calculated one from the Materials Project"}, "values": {"highest_mode_slope_cm-1_per_GPa": 6.8, "highest_mode_gruneisen_parameter": 0.42, "least_gruneisen_parameter_of_modes_from_50_cm-1": -4.1, "modes": [{"frequency_cm-1": 54, "symmetry": "Bg", "allowed_in": "Raman", "gruneisen_parameter": -4.0, "slope_cm-1_per_GPa": -3.1, "kinetic_energy_and_motion": "Hf 55%, O 41%"}, {"frequency_cm-1": 60, "symmetry": "Au", "allowed_in": "infrared", "gruneisen_parameter": -4.1, "slope_cm-1_per_GPa": -3.5, "kinetic_energy_and_motion": "Hf 55%, O 43%"}, {"frequency_cm-1": 89, "symmetry": "Bg", "allowed_in": "Raman", "gruneisen_parameter": -1.6, "slope_cm-1_per_GPa": -2.0, "kinetic_energy_and_motion": "Hf 60%, O 39%"}, {"frequency_cm-1": 101, "symmetry": "Ag", "allowed_in": "Raman", "gruneisen_parameter": 1.8, "slope_cm-1_per_GPa": 2.5, "kinetic_energy_and_motion": "Hf 67%, O 23%"}, {"frequency_cm-1": 107, "symmetry": "Bg", "allowed_in": "Raman", "gruneisen_parameter": -0.9, "slope_cm-1_per_GPa": -1.4, "kinetic_energy_and_motion": "O 69%, Hf 20%"}, {"frequency_cm-1": 108, "symmetry": "Bu", "allowed_in": "infrared", "gruneisen_parameter": -1.1, "slope_cm-1_per_GPa": -1.8, "kinetic_energy_and_motion": "Hf 69%, O 22%"}, {"frequency_cm-1": 122, "symmetry": "Bg", "allowed_in": "Raman", "gruneisen_parameter": -1.1, "slope_cm-1_per_GPa": -2.0, "kinetic_energy_and_motion": "O 79%; turns PO₄ groups"}, {"frequency_cm-1": 126, "symmetry": "Au", "allowed_in": "infrared", "gruneisen_parameter": -1.3, "slope_cm-1_per_GPa": -2.3, "kinetic_energy_and_motion": "O 67%, Hf 22%"}, {"frequency_cm-1": 131, "symmetry": "Ag", "allowed_in": "Raman", "gruneisen_parameter": 0.8, "slope_cm-1_per_GPa": 1.5, "kinetic_energy_and_motion": "Hf 80%"}, {"frequency_cm-1": 138, "symmetry": "Ag", "allowed_in": "Raman", "gruneisen_parameter": 0.5, "slope_cm-1_per_GPa": 0.9, "kinetic_energy_and_motion": "Hf 76%, O 17%"}, {"frequency_cm-1": 155, "symmetry": "Bg", "allowed_in": "Raman", "gruneisen_parameter": 0.1, "slope_cm-1_per_GPa": 0.3, "kinetic_energy_and_motion": "O 84%; turns PO₄ groups"}, {"frequency_cm-1": 159, "symmetry": "Bu", "allowed_in": "infrared", "gruneisen_parameter": 0.7, "slope_cm-1_per_GPa": 1.6, "kinetic_energy_and_motion": "O 54%, Hf 29%, P 17%; shifts PO₄ groups"}, {"frequency_cm-1": 162, "symmetry": "Ag", "allowed_in": "Raman", "gruneisen_parameter": 0.8, "slope_cm-1_per_GPa": 1.8, "kinetic_energy_and_motion": "O 48%, Hf 36%, P 15%"}, {"frequency_cm-1": 168, "symmetry": "Bu", "allowed_in": "infrared", "gruneisen_parameter": 0.9, "slope_cm-1_per_GPa": 2.1, "kinetic_energy_and_motion": "Hf 53%, O 38%"}, {"frequency_cm-1": 184, "symmetry": "Ag", "allowed_in": "Raman", "gruneisen_parameter": -0.05, "slope_cm-1_per_GPa": -0.1, "kinetic_energy_and_motion": "O 80%"}, {"frequency_cm-1": 201, "symmetry": "Bg", "allowed_in": "Raman", "gruneisen_parameter": -1.25, "slope_cm-1_per_GPa": -3.6, "kinetic_energy_and_motion": "O 91%"}, {"frequency_cm-1": 208, "symmetry": "Bu", "allowed_in": "infrared", "gruneisen_parameter": 0.51, "slope_cm-1_per_GPa": 1.5, "kinetic_energy_and_motion": "O 47%, Hf 34%, P 20%; shifts PO₄ groups"}, {"frequency_cm-1": 215, "symmetry": "Au", "allowed_in": "infrared", "gruneisen_parameter": -1.12, "slope_cm-1_per_GPa": -3.4, "kinetic_energy_and_motion": "O 92%; turns PO₄ groups"}, {"frequency_cm-1": 223, "symmetry": "Au", "allowed_in": "infrared", "gruneisen_parameter": -0.49, "slope_cm-1_per_GPa": -1.6, "kinetic_energy_and_motion": "O 87%; turns PO₄ groups"}, {"frequency_cm-1": 225, "symmetry": "Ag", "allowed_in": "Raman", "gruneisen_parameter": 0.65, "slope_cm-1_per_GPa": 2.1, "kinetic_energy_and_motion": "Hf 82%"}, {"frequency_cm-1": 234, "symmetry": "Ag", "allowed_in": "Raman", "gruneisen_parameter": -0.2, "slope_cm-1_per_GPa": -0.7, "kinetic_energy_and_motion": "O 61%, P 23%, Hf 16%; shifts PO₄ groups"}, {"frequency_cm-1": 236, "symmetry": "Bu", "allowed_in": "infrared", "gruneisen_parameter": -0.07, "slope_cm-1_per_GPa": -0.2, "kinetic_energy_and_motion": "O 59%, Hf 31%"}, {"frequency_cm-1": 243, "symmetry": "Au", "allowed_in": "infrared", "gruneisen_parameter": -0.84, "slope_cm-1_per_GPa": -2.9, "kinetic_energy_and_motion": "O 90%; turns PO₄ groups"}, {"frequency_cm-1": 252, "symmetry": "Bu", "allowed_in": "infrared", "gruneisen_parameter": 0.75, "slope_cm-1_per_GPa": 2.7, "kinetic_energy_and_motion": "O 68%, Hf 24%"}, {"frequency_cm-1": 260, "symmetry": "Ag", "allowed_in": "Raman", "gruneisen_parameter": 0.18, "slope_cm-1_per_GPa": 0.7, "kinetic_energy_and_motion": "O 87%; turns PO₄ groups"}, {"frequency_cm-1": 268, "symmetry": "Bg", "allowed_in": "Raman", "gruneisen_parameter": 0.23, "slope_cm-1_per_GPa": 0.9, "kinetic_energy_and_motion": "O 96%"}, {"frequency_cm-1": 276, "symmetry": "Ag", "allowed_in": "Raman", "gruneisen_parameter": 0.82, "slope_cm-1_per_GPa": 3.2, "kinetic_energy_and_motion": "O 72%, P 21%"}, {"frequency_cm-1": 279, "symmetry": "Bu", "allowed_in": "infrared", "gruneisen_parameter": 0.83, "slope_cm-1_per_GPa": 3.3, "kinetic_energy_and_motion": "O 72%, Hf 16%"}, {"frequency_cm-1": 289, "symmetry": "Au", "allowed_in": "infrared", "gruneisen_parameter": 0.83, "slope_cm-1_per_GPa": 3.4, "kinetic_energy_and_motion": "O 92%"}, {"frequency_cm-1": 291, "symmetry": "Bu", "allowed_in": "infrared", "gruneisen_parameter": 0.82, "slope_cm-1_per_GPa": 3.4, "kinetic_energy_and_motion": "O 82%; stretches Hf–O"}, {"frequency_cm-1": 301, "symmetry": "Ag", "allowed_in": "Raman", "gruneisen_parameter": 0.92, "slope_cm-1_per_GPa": 3.9, "kinetic_energy_and_motion": "O 66%, P 20%; stretches Hf–O"}, {"frequency_cm-1": 323, "symmetry": "Bg", "allowed_in": "Raman", "gruneisen_parameter": 0.91, "slope_cm-1_per_GPa": 4.2, "kinetic_energy_and_motion": "O 82%"}, {"frequency_cm-1": 326, "symmetry": "Au", "allowed_in": "infrared", "gruneisen_parameter": 0.35, "slope_cm-1_per_GPa": 1.6, "kinetic_energy_and_motion": "O 83%, Hf 16%"}, {"frequency_cm-1": 332, "symmetry": "Au", "allowed_in": "infrared", "gruneisen_parameter": 0.29, "slope_cm-1_per_GPa": 1.4, "kinetic_energy_and_motion": "O 91%"}, {"frequency_cm-1": 351, "symmetry": "Au", "allowed_in": "infrared", "gruneisen_parameter": 0.28, "slope_cm-1_per_GPa": 1.4, "kinetic_energy_and_motion": "O 98%; bends PO₄ groups"}, {"frequency_cm-1": 353, "symmetry": "Bg", "allowed_in": "Raman", "gruneisen_parameter": 0.28, "slope_cm-1_per_GPa": 1.4, "kinetic_energy_and_motion": "O 80%; stretches Hf–O"}, {"frequency_cm-1": 393, "symmetry": "Bg", "allowed_in": "Raman", "gruneisen_parameter": 0.1, "slope_cm-1_per_GPa": 0.6, "kinetic_energy_and_motion": "O 96%; bends PO₄ groups"}, {"frequency_cm-1": 401, "symmetry": "Au", "allowed_in": "infrared", "gruneisen_parameter": 0.13, "slope_cm-1_per_GPa": 0.8, "kinetic_energy_and_motion": "O 96%; bends PO₄ groups"}, {"frequency_cm-1": 403, "symmetry": "Bg", "allowed_in": "Raman", "gruneisen_parameter": -0.17, "slope_cm-1_per_GPa": -1.0, "kinetic_energy_and_motion": "O 100%; bends PO₄ groups"}, {"frequency_cm-1": 414, "symmetry": "Bu", "allowed_in": "infrared", "gruneisen_parameter": 0.63, "slope_cm-1_per_GPa": 3.7, "kinetic_energy_and_motion": "O 94%; bends PO₄ groups"}, {"frequency_cm-1": 442, "symmetry": "Ag", "allowed_in": "Raman", "gruneisen_parameter": 0.36, "slope_cm-1_per_GPa": 2.2, "kinetic_energy_and_motion": "O 97%; bends PO₄ groups"}, {"frequency_cm-1": 459, "symmetry": "Bu", "allowed_in": "infrared", "gruneisen_parameter": 0.56, "slope_cm-1_per_GPa": 3.7, "kinetic_energy_and_motion": "O 97%; bends PO₄ groups"}, {"frequency_cm-1": 478, "symmetry": "Ag", "allowed_in": "Raman", "gruneisen_parameter": 0.47, "slope_cm-1_per_GPa": 3.2, "kinetic_energy_and_motion": "O 98%; bends PO₄ groups"}, {"frequency_cm-1": 516, "symmetry": "Ag", "allowed_in": "Raman", "gruneisen_parameter": 0.6, "slope_cm-1_per_GPa": 4.4, "kinetic_energy_and_motion": "O 98%; stretches Hf–O"}, {"frequency_cm-1": 523, "symmetry": "Bu", "allowed_in": "infrared", "gruneisen_parameter": 0.74, "slope_cm-1_per_GPa": 5.5, "kinetic_energy_and_motion": "O 98%; stretches Hf–O"}, {"frequency_cm-1": 540, "symmetry": "Bu", "allowed_in": "infrared", "gruneisen_parameter": 0.2, "slope_cm-1_per_GPa": 1.5, "kinetic_energy_and_motion": "O 71%, P 28%; bends PO₄ groups"}, {"frequency_cm-1": 542, "symmetry": "Au", "allowed_in": "infrared", "gruneisen_parameter": 0.08, "slope_cm-1_per_GPa": 0.7, "kinetic_energy_and_motion": "O 56%, P 40%; bends PO₄ groups"}, {"frequency_cm-1": 553, "symmetry": "Bg", "allowed_in": "Raman", "gruneisen_parameter": 0.03, "slope_cm-1_per_GPa": 0.2, "kinetic_energy_and_motion": "O 63%, P 33%; bends PO₄ groups"}, {"frequency_cm-1": 555, "symmetry": "Au", "allowed_in": "infrared", "gruneisen_parameter": 0.02, "slope_cm-1_per_GPa": 0.1, "kinetic_energy_and_motion": "O 63%, P 33%; bends PO₄ groups"}, {"frequency_cm-1": 565, "symmetry": "Bg", "allowed_in": "Raman", "gruneisen_parameter": -0.01, "slope_cm-1_per_GPa": -0.1, "kinetic_energy_and_motion": "O 64%, P 33%; bends PO₄ groups"}, {"frequency_cm-1": 569, "symmetry": "Ag", "allowed_in": "Raman", "gruneisen_parameter": 0.18, "slope_cm-1_per_GPa": 1.5, "kinetic_energy_and_motion": "O 68%, P 31%; bends PO₄ groups"}, {"frequency_cm-1": 599, "symmetry": "Bu", "allowed_in": "infrared", "gruneisen_parameter": 0.09, "slope_cm-1_per_GPa": 0.8, "kinetic_energy_and_motion": "O 68%, P 31%; bends PO₄ groups"}, {"frequency_cm-1": 613, "symmetry": "Ag", "allowed_in": "Raman", "gruneisen_parameter": 0.1, "slope_cm-1_per_GPa": 0.8, "kinetic_energy_and_motion": "O 69%, P 30%; bends PO₄ groups"}, {"frequency_cm-1": 623, "symmetry": "Bu", "allowed_in": "infrared", "gruneisen_parameter": 0.21, "slope_cm-1_per_GPa": 1.8, "kinetic_energy_and_motion": "O 71%, P 27%; bends PO₄ groups"}, {"frequency_cm-1": 633, "symmetry": "Ag", "allowed_in": "Raman", "gruneisen_parameter": 0.24, "slope_cm-1_per_GPa": 2.2, "kinetic_energy_and_motion": "O 68%, P 30%; bends PO₄ groups"}, {"frequency_cm-1": 644, "symmetry": "Bu", "allowed_in": "infrared", "gruneisen_parameter": 0.61, "slope_cm-1_per_GPa": 5.5, "kinetic_energy_and_motion": "O 76%, P 23%; stretches Hf–O"}, {"frequency_cm-1": 659, "symmetry": "Ag", "allowed_in": "Raman", "gruneisen_parameter": 0.35, "slope_cm-1_per_GPa": 3.3, "kinetic_energy_and_motion": "O 66%, P 33%; bends PO₄ groups"}, {"frequency_cm-1": 660, "symmetry": "Bu", "allowed_in": "infrared", "gruneisen_parameter": 0.31, "slope_cm-1_per_GPa": 2.9, "kinetic_energy_and_motion": "O 71%, P 27%; bends PO₄ groups"}, {"frequency_cm-1": 715, "symmetry": "Ag", "allowed_in": "Raman", "gruneisen_parameter": 0.89, "slope_cm-1_per_GPa": 9.0, "kinetic_energy_and_motion": "O 97%; stretches Hf–O"}, {"frequency_cm-1": 946, "symmetry": "Bu", "allowed_in": "infrared", "gruneisen_parameter": 0.2, "slope_cm-1_per_GPa": 2.6, "kinetic_energy_and_motion": "O 66%, P 34%; stretches P–O antisymmetrically"}, {"frequency_cm-1": 978, "symmetry": "Ag", "allowed_in": "Raman", "gruneisen_parameter": 0.4, "slope_cm-1_per_GPa": 5.5, "kinetic_energy_and_motion": "O 67%, P 33%; stretches P–O antisymmetrically"}, {"frequency_cm-1": 1012, "symmetry": "Bu", "allowed_in": "infrared", "gruneisen_parameter": 0.26, "slope_cm-1_per_GPa": 3.7, "kinetic_energy_and_motion": "O 79%, P 21%; stretches P–O"}, {"frequency_cm-1": 1017, "symmetry": "Ag", "allowed_in": "Raman", "gruneisen_parameter": 0.16, "slope_cm-1_per_GPa": 2.2, "kinetic_energy_and_motion": "O 66%, P 34%; stretches P–O antisymmetrically"}, {"frequency_cm-1": 1031, "symmetry": "Ag", "allowed_in": "Raman", "gruneisen_parameter": 0.3, "slope_cm-1_per_GPa": 4.4, "kinetic_energy_and_motion": "O 79%, P 21%; stretches P–O"}, {"frequency_cm-1": 1034, "symmetry": "Bg", "allowed_in": "Raman", "gruneisen_parameter": 0.47, "slope_cm-1_per_GPa": 6.8, "kinetic_energy_and_motion": "O 59%, P 41%; stretches P–O antisymmetrically"}, {"frequency_cm-1": 1034, "symmetry": "Au", "allowed_in": "infrared", "gruneisen_parameter": 0.47, "slope_cm-1_per_GPa": 6.9, "kinetic_energy_and_motion": "O 59%, P 41%; stretches P–O antisymmetrically"}, {"frequency_cm-1": 1038, "symmetry": "Bu", "allowed_in": "infrared", "gruneisen_parameter": 0.17, "slope_cm-1_per_GPa": 2.5, "kinetic_energy_and_motion": "O 88%; stretches P–O"}, {"frequency_cm-1": 1047, "symmetry": "Ag", "allowed_in": "Raman", "gruneisen_parameter": 0.15, "slope_cm-1_per_GPa": 2.2, "kinetic_energy_and_motion": "O 79%, P 21%; stretches P–O"}, {"frequency_cm-1": 1053, "symmetry": "Bu", "allowed_in": "infrared", "gruneisen_parameter": 0.17, "slope_cm-1_per_GPa": 2.5, "kinetic_energy_and_motion": "O 87%; stretches P–O"}, {"frequency_cm-1": 1074, "symmetry": "Ag", "allowed_in": "Raman", "gruneisen_parameter": 0.16, "slope_cm-1_per_GPa": 2.5, "kinetic_energy_and_motion": "O 93%; stretches P–O"}, {"frequency_cm-1": 1110, "symmetry": "Bu", "allowed_in": "infrared", "gruneisen_parameter": 0.08, "slope_cm-1_per_GPa": 1.3, "kinetic_energy_and_motion": "O 68%, P 32%; stretches P–O antisymmetrically"}, {"frequency_cm-1": 1116, "symmetry": "Bg", "allowed_in": "Raman", "gruneisen_parameter": 0.72, "slope_cm-1_per_GPa": 11.4, "kinetic_energy_and_motion": "O 58%, P 42%; stretches P–O antisymmetrically"}, {"frequency_cm-1": 1118, "symmetry": "Au", "allowed_in": "infrared", "gruneisen_parameter": 0.75, "slope_cm-1_per_GPa": 11.9, "kinetic_energy_and_motion": "O 58%, P 42%; stretches P–O antisymmetrically"}, {"frequency_cm-1": 1152, "symmetry": "Ag", "allowed_in": "Raman", "gruneisen_parameter": 0.36, "slope_cm-1_per_GPa": 5.8, "kinetic_energy_and_motion": "O 73%, P 27%; stretches P–O antisymmetrically"}, {"frequency_cm-1": 1154, "symmetry": "Bu", "allowed_in": "infrared", "gruneisen_parameter": 0.42, "slope_cm-1_per_GPa": 6.8, "kinetic_energy_and_motion": "O 73%, P 27%; stretches P–O antisymmetrically"}], "bulk_modulus_GPa": 71, "percent_change_of_axes_for_1_percent_of_volume": {"a": 0.49, "b": -0.01, "c": 0.74}}, "ground_state": {"method": "r²SCAN", "program": "dft", "energy_above_hull_meV_per_atom": 0, "magnetic_order": "none"}, "notes_on_the_results": {"notes": ["A separate calculation of its harmonic spectrum, by frozen waves, found no imaginary mode at its own wavevectors."]}, "run_times": {"this_property": ["r²SCAN relaxation in a fixed cell, 7 runs (26 atoms, 108 k-points): from 23 s (4 steps) to 48 s (6 steps) on 16 vCPUs (AMD EPYC), summing to 3.9 min.", "r²SCAN DFPT Γ-point phonons with their ground state, 3 runs (26 atoms, 36 k-points): 55 to 74 s each on 16 vCPUs (AMD EPYC), summing to 3.3 min.", "Together these used 1.9 vCPU-hours."]}}